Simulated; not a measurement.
{"material": "amorphous HfAl₂O₅", "defect": "Y in place of Hf", "method": "These results are calculated by density functional theory, in the hybrid HSE06 unless a key names another functional. The film is modelled by 6 periodic cells, with no surface, which were chosen from 8 for a low energy and a wide gap. First the learned potential PET-MAD-S 1.6 quenched them from the melt at about 70 K/ps, with springs to keep hot anions from pairing. r²SCAN then aged each by keeping whichever of over 100 local disturbances lowered it, and r²SCAN+rVV10 relaxed it to zero stress. Plain r²SCAN then relaxed its atoms once more. Each site is a random Hf atom of a cell. The film only relaxes about the defect, and isn't melted or annealed with it, so an impurity that was there during growth may be bonded otherwise. Our plane-wave PAW DFT code relaxed each charge at fixed volume and spin, first in r²SCAN (500 eV) from distorted starts and from the neighbouring charges' structures, and then in HSE06 (450 eV) from the best of those, at the k-point (¼, ¼, ¼), with Γ too for the band edges. Spin–orbit coupling and zero-point motion are left out. Charged cells have Kumagai and Oba's correction, and vertical levels that of Gake et al., both in our own code, with the film's dielectric constants from perturbation theory in r²SCAN, at Γ in one to three of its cells.", "known_error": "In our tests, mostly on vacancies, H and main-group guests in oxides and nitrides, a site's thermodynamic level in HSE06 moved by 0.05 eV in VASP at the same structures (root mean square), by 0.2 in a cell four times as large, and by 0.2 with 60% more starts, which moved a mean of six sites by 0.1. Most hardly moved, and a few by 1 eV or more. Those starts moved HSE06's vertical levels by 0.4 eV, and formation energies in both HSE06 and r²SCAN by 0.2, apart from two sites in Si₃N₄. Where we compared them, HSE06's gaps of such cells lay from about 1.5 eV under measured ones (SiO₂ and AlN) to about 1 over (Nb₂O₅), so whether a level near an edge is in a real film's gap isn't settled.", "check_against_measurements": "In HSE06, eleven vertical levels in amorphous oxides were 0.9 eV from measured absorption, photoemission and detrapping energies (root mean square), which misses our bar of 0.6, though an absorption also has the attraction that these leave out. The error in a change was 1.2 eV, against 2.1 for predicting none. HSE06's thermodynamic levels in two silicate glasses failed against redox potentials in melts: under 80% of pairs were in order, and changes were worse than predicting none. A melt compensates each charge and these cells don't, and the errors follow the defect's charge, by about 1 eV for each unit.", "definitions": "A level is the Fermi level at which two relaxed charges are equal in energy, whatever barrier lies between them. A vertical level keeps the atoms of its first charge, and has no attraction between electron and hole. Each method's edges are its own highest filled and lowest empty levels of the same cell with nothing added. They can be tail states, and they and the film's own traps can lie on the miscoordinated atoms that a fast quench leaves. U is the level at which a charge gains an electron less that at which it loses one. It is given only at sites where every carrier is on or beside the defect, and the spin on the Y changes in both steps with no bond between anions made or broken, so its mean needn't be the difference of the mean levels. A carrier counts as spread if under about half of it lies in a sphere of 15 atoms' volume. So small a cell can't hold a shallow, hydrogen-like state. A state with no unpaired electron is spin-restricted. Each method has its own state of each charge, which is the lowest that it found, except that one with a spread carrier has to be 0.7 eV lower to count, and one with a carrier trapped elsewhere 0.5 eV. Charges that weren't tried can be lower, as the film itself can trap further carriers. A bond is any contact within 0.45 Å of the covalent radii's sum that no third atom bridges at over 80°. Formation energies have the Fermi level at the method's own valence edge, and exchange atoms with hcp Y and hcp Hf. They leave out what the glass itself gained, where undoing the defect shows a gain. If the Y held all the change, its formal valence would be the charge plus 4. An atom's spin or share is that in its Voronoi cell.", "charges_tried": ["0", "−1"], "site": "3 of 6", "place_angstrom": [5.11, 1.92, 2.23], "bonds_of_the_Hf_that_was_there_in_r2scan": "O at 1.99, O at 2.10, O at 2.12, O at 2.15, O at 2.18, O at 2.32, O at 2.40 Å", "the_host_cells_atoms_by_number_of_bonds_in_r2scan": {"Al": {"4": 9, "5": 15, "6": 4}, "Hf": {"6": 4, "7": 8, "8": 2}, "O": {"2": 1, "3": 47, "4": 22}}, "structure_before_relaxing_made_from_the_r2scan_host": {"lattice_angstrom": [[10.481, 0.263, -0.038], [0.264, 10.59, -0.136], [-0.039, -0.135, 10.837]], "positions_angstrom": {"Al1": [2.54, 3.18, 4.39], "Al2": [7.61, 3.88, 3.61], "Al3": [4.09, 4.8, 6.17], "Al4": [2.14, 8.14, 10.09], "Al5": [4.67, 5.15, 3.28], "Al6": [9.76, 1.92, 10.57], "Al7": [1.59, 0.49, 8.94], "Al8": [3.72, 10.26, 3.5], "Al9": [9.7, 6.68, 6.04], "Al10": [6.31, 9.16, 2.06], "Al11": [3.95, 3.42, 10.56], "Al12": [9.69, 4.06, 1.84], "Al13": [10.24, 7.91, 8.89], "Al14": [7.59, 6.3, 1.47], "Al15": [4.96, 1.39, 8.42], "Al16": [0.6, 8.87, 3.81], "Al17": [2.54, 2.82, 7.79], "Al18": [7.03, 5.8, 5.54], "Al19": [2.71, 5.88, 8.88], "Al20": [3.35, 7.82, 2.44], "Al21": [9.65, 8.5, 0.91], "Al22": [8.26, 8.24, 3.76], "Al23": [1.1, 8.61, 6.72], "Al24": [0.82, 0.79, 4.53], "Al25": [1.73, 5.48, 1.15], "Al26": [1.81, 6.0, 4.28], "Al27": [3.59, 10.35, 6.35], "Al28": [10.05, 3.88, 5.13], "Hf29": [7.59, 8.49, 7.12], "Hf30": [4.67, 6.72, 10.85], "Hf31": [1.92, 1.95, 1.38], "Hf32": [9.55, 1.03, 7.12], "Hf33": [7.17, 3.52, 10.49], "Hf34": [4.58, 7.74, 7.24], "Hf35": [7.5, 0.05, 9.79], "Hf36": [8.48, 0.85, 2.29], "Hf37": [7.74, 6.49, 9.3], "Hf38": [4.42, 10.18, 0.06], "Hf39": [10.28, 4.29, 8.42], "Hf40": [7.05, 3.12, 7.06], "Hf41": [6.4, 0.3, 5.38], "O42": [5.92, 7.19, 5.9], "O43": [7.96, 4.56, 1.71], "O44": [9.86, 8.2, 7.03], "O45": [2.31, 8.97, 3.36], "O46": [3.54, 5.99, 7.27], "O47": [9.78, 6.16, 9.02], "O48": [5.51, 3.45, 0.78], "O49": [1.46, 7.47, 8.39], "O50": [1.8, 4.37, 8.51], "O51": [10.19, 2.38, 1.48], "O52": [0.83, 7.2, 5.14], "O53": [5.82, 8.59, 0.39], "O54": [3.98, 3.45, 3.28], "O55": [5.61, 10.54, 9.31], "O56": [8.08, 6.46, 7.06], "O57": [5.83, 0.27, 1.38], "O58": [9.23, 0.88, 9.25], "O59": [10.29, 5.06, 6.48], "O60": [0.83, 10.07, 7.77], "O61": [8.57, 6.69, 4.64], "O62": [2.51, 3.87, 0.84], "O63": [0.13, 5.12, 1.5], "O64": [9.0, 2.91, 7.6], "O65": [8.76, 10.03, 0.68], "O66": [7.3, 4.57, 8.74], "O67": [1.02, 1.2, 10.51], "O68": [7.99, 1.82, 0.42], "O69": [9.35, 3.62, 10.21], "O70": [10.23, 0.31, 3.19], "O71": [5.78, 4.56, 6.37], "O72": [2.15, 6.3, 10.61], "O73": [7.14, 7.6, 2.54], "O74": [0.38, 8.28, 10.57], "O75": [5.58, 1.7, 6.75], "O76": [7.02, 2.29, 3.01], "O77": [7.91, 10.47, 7.52], "O78": [7.94, 1.5, 5.73], "O79": [4.77, 8.89, 3.0], "O80": [2.9, 8.75, 6.54], "O81": [3.98, 2.82, 8.86], "O82": [4.47, 6.33, 1.99], "O83": [0.94, 2.09, 8.15], "O84": [2.09, 6.49, 2.61], "O85": [7.81, 9.14, 5.25], "O86": [3.59, 5.64, 4.64], "O87": [0.47, 9.8, 5.34], "O88": [3.74, 1.65, 11.16], "O89": [6.23, 7.64, 8.49], "O90": [0.09, 1.95, 5.62], "O91": [8.02, 4.15, 5.43], "O92": [2.73, 9.84, 9.73], "O93": [4.16, 5.06, 9.86], "O94": [9.83, 8.37, 2.75], "O95": [8.5, 8.55, 9.11], "O96": [3.12, 0.86, 7.83], "O97": [5.28, 9.72, 6.41], "O98": [4.96, 0.77, 4.01], "O99": [6.61, 2.11, 9.07], "O100": [3.21, 0.46, 2.07], "O101": [6.57, 5.88, 0.04], "O102": [3.09, 3.32, 6.12], "O103": [1.64, 2.03, 3.42], "O104": [3.3, 8.44, 0.77], "O105": [1.22, 4.37, 4.44], "O106": [2.6, 0.41, 5.05], "O107": [7.59, 10.04, 3.11], "O108": [8.67, 7.14, 0.4], "O109": [3.78, 7.56, 9.22], "O110": [6.33, 5.11, 3.8], "O111": [9.38, 3.67, 3.52], "Y112": [5.11, 1.92, 2.23]}}, "gap_in_hse06_ev": 5.73, "gap_in_r2scan_ev": 4.53, "levels": [{"charges": "0/−1", "above_valence_edge_in_hse06_ev": 1.13, "below_conduction_edge_in_hse06_ev": 4.6, "above_valence_edge_in_r2scan_ev": 0.41, "notes_on_hse06": ["Here a carrier lies mainly on the film's atoms beyond the defect's first neighbours at charge 0, in a trap that the film has anyway or that the defect made."]}], "states_in_hse06": [{"charge": "0", "unpaired_electrons": 1, "carriers": "some trapped elsewhere in the film", "lowest_of_the_charges_tried_at_fermi_levels": "below 1.13 eV", "formation_energy_in_r2scan_ev": 1.87, "bonds_of_the_added_Y": "O at 2.13, O at 2.22, O at 2.24, O at 2.27, O at 2.27, O at 2.58, O at 2.65 Å", "atoms_with_most_spin": [{"atom": "O93", "spin": 0.61, "from_the_added_atom_angstrom": 4.7, "bonds": "Al at 1.86, Al at 1.95, Hf at 2.11 Å"}, {"atom": "O72", "spin": 0.34, "from_the_added_atom_angstrom": 5.7, "bonds": "Al at 1.78, Al at 1.90, Al at 2.08, Hf at 2.48 Å"}], "other_minima": [{"uncorrected_energy_over_this_in_hse06_ev": 0.21, "unpaired_electrons": 1}, {"uncorrected_energy_over_this_in_hse06_ev": 0.76, "unpaired_electrons": 1, "carriers": "on or beside the defect"}], "unpaired_electrons_tried_in_either_method": [1], "starts": {"HSE06": 3, "r²SCAN": 9}, "largest_force_ev_per_angstrom": 0.032, "relaxed_positions_of_atoms_that_moved_over_0.15_angstrom": {"Al19": [2.62, 5.94, 8.78], "O48": [5.45, 3.47, 0.62], "O54": [3.99, 3.61, 3.41], "O72": [2.29, 6.17, 10.63], "O76": [7.23, 2.28, 3.08], "O86": [3.64, 5.8, 4.7], "O88": [3.58, 1.57, 11.02], "O93": [3.92, 5.05, 9.93], "O98": [4.95, 0.67, 4.11], "O111": [9.45, 3.91, 3.48]}}, {"charge": "−1", "unpaired_electrons": 0, "lowest_of_the_charges_tried_at_fermi_levels": "above 1.13 eV", "formation_energy_in_r2scan_ev": 2.28, "correction_included_in_hse06_ev": 0.25, "bonds_of_the_added_Y": "O at 2.14, O at 2.24, O at 2.25, O at 2.26, O at 2.28, O at 2.54, O at 2.55 Å", "unpaired_electrons_tried_in_either_method": [0], "starts": {"HSE06": 1, "r²SCAN": 7}, "largest_force_ev_per_angstrom": 0.037, "relaxed_positions_of_atoms_that_moved_over_0.15_angstrom": {"O54": [3.97, 3.58, 3.39], "O76": [7.22, 2.27, 3.09], "O111": [9.44, 3.86, 3.51]}}]}